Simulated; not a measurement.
{"material": "amorphous SiO₂/largely crystalline HfO₂ with an oxide layer of 75% Dy and 25% Ti", "family": "dipole layers between amorphous silica and largely crystalline hafnia", "design": {"dopant": "Dy", "codopant": "Ti", "share": 25}, "added_cations_1e14_per_cm2": {"Dy": 5.44, "Ti": 1.81}, "method": "Learned potentials made this structure. NEP89 quenched the two films, and PET-MAD relaxed them, and then, with every mass set to 25 u, melted the middle of the stack at 5000 K, held it at 3200 K for 4.5 ps, cooled it to 1400 K in 9 ps and then to 100 K, and relaxed it. r²SCAN in our DFT code at 500 eV (PAW, Γ point, dipole correction) then relaxed it for up to 12 steps, towards 0.12 eV/Å. Atoms tagged 0 stayed where the potentials put them, and those tagged 2 moved as one body. The undoped stacks' and crystalline oxides' values were calculated beforehand in our DFT code, with the same PAW files. A threshold shift is the vacuum step of a blank, which is the same stack with a layer of HfO₂, less this stack's. The learned potential is poor for open 4f shells, so it melted Y in place of Dy, and only the DFT relaxation tells the two apart. There Dy is trivalent, with its 4f electrons held in the core, so their levels are left out of the gap.", "check_against_measurements": "This method missed its check: for six elements, differences between mean shifts were 0.32 V off, where 0.25 was allowed and predicting no change gives 0.44. That supports a large change's direction, and not its size. The other quantities are unchecked. Measured with Dy alone, in other stacks: about −0.25 V from a 1 nm cap, of which an unknown share reached the interface (Van Elshocht et al., Journal of Vacuum Science and Technology B 27, 209, 2009). Measured with Ti alone, in other stacks: about +0.25 V for 1 nm of its oxide (Maeng et al., Applied Physics Letters 96, 082905, 2010).", "limits": "There is no silicon channel, gate metal or fixed charge, and the layer was put at the interface by hand. The potentials have no explicit long-range electrostatics. PET-MAD's energies favour large dipoles more than r²SCAN's do, so it probably exaggerates differences between layers. The slab's free faces can set its gap. The melt's height is fixed by an assumed volume for each oxide, which the added thickness mostly repeats.", "note": "This is one small glass. Its step scatters from glass to glass by 0.6 to 1.2 V, depending on the layer, so only the mean of many is a prediction. A state's shares are as our DFT code divides it among the atoms, and another division would give other shares.", "caution": "Some of these results are doubtful; see the notes after them.", "zero_of_the_shifts": "The blank only adds HfO₂ to HfO₂, which should shift nothing, yet its vacuum step lies 0.26 ± 0.05 V from that of the stack with no layer, for an unknown cause. So the zero of these shifts is unsure by about that much, and those from the blank were mostly more negative than the measured ones. This layer's mean shift is negative from the blank and positive from the stack with no layer, so the calculation doesn't show which way it moves a threshold.", "threshold_shift_of_all_cells_V": {"mean": -0.188, "standard_error": 0.069, "cells": 127, "mean_from_the_stack_with_no_layer": 0.077}, "r2SCAN": {"vacuum_step_hafnia_less_silica_eV": -1.077, "slab_gap_eV": 3.565, "highest_filled_state_shares": {"O": 0.95, "Si": 0.03, "Hf": 0.0, "Ti": 0.0, "Dy": 0.02}, "lowest_empty_state_shares": {"O": 0.2, "Si": 0.0, "Hf": 0.02, "Ti": 0.76, "Dy": 0.02}, "threshold_shift_V": -0.785, "largest_force_left_eV_per_angstrom": 0.247, "dopants": {"Dy": {"effective_coordination_number": 4.77, "oxygen_bond_angstrom": 2.244, "share_of_its_oxygens_on_Si": 0.45, "share_of_its_oxygens_on_Hf": 0.41}, "Ti": {"effective_coordination_number": 4.37, "oxygen_bond_angstrom": 1.887, "share_of_its_oxygens_on_Si": 0.12, "share_of_its_oxygens_on_Hf": 0.62}}, "Si_O_Si_bridges": 44, "oxygens_on_one_Si": 8, "O_O_bonds": 0}, "structure_from_the_learned_potentials": {"cell_angstrom": [10.5, 10.5, 29.0], "elements": "O O O O Si O Si O O O O O Si O O Si Si Si O Si Si O O O Si O Si O O Si O O O Si O O O O O Si Si O O Si O O O O O Si Si O O O O O O Si Si O Si O O O Si Si O O Si O O Si O Hf Hf O O O O O O O O O O O O Hf O O Hf Hf O O O Hf Hf O O Hf O Hf Hf O Hf Hf Hf Hf O O Hf O Hf O O O O O O O O O O Hf O O O O Hf Hf Hf Hf O O O O Hf O Hf O O Hf O O O Ti Dy Ti Dy O O Dy O O Dy O Dy O O O O O O Dy O", "tags": "010011110010000101000110111100010010000011101100100010111111000110101101212112222211122112221222111211121121112222121111211121222112122222212111111111111111111111111", "positions_angstrom": [[7.958, 3.794, 7.739], [6.341, 8.875, 10.146], [5.118, 6.359, 5.438], [9.864, 5.05, 6.188], [2.894, 9.733, 9.657], [0.778, 2.832, 9.85], [4.329, 6.251, 12.569], [7.909, 9.663, 12.168], [9.252, 0.925, 7.89], [0.346, 1.408, 5.757], [3.088, 5.458, 11.864], [6.62, 9.999, 7.752], [1.799, 3.466, 8.701], [5.679, 4.941, 7.527], [5.818, 0.955, 5.58], [10.49, 7.086, 12.366], [1.825, 1.175, 6.434], [6.812, 10.182, 11.07], [1.164, 7.209, 6.645], [4.845, 2.131, 6.13], [5.746, 4.946, 5.895], [6.568, 3.407, 9.773], [2.47, 3.008, 12.278], [1.703, 10.051, 6.44], [0.769, 1.405, 10.694], [5.496, 0.317, 11.679], [6.86, 6.396, 11.299], [4.802, 3.396, 11.573], [5.318, 7.782, 7.768], [0.31, 5.913, 7.219], [3.46, 8.271, 6.094], [2.271, 0.609, 10.348], [8.858, 8.914, 8.919], [5.643, 9.071, 8.702], [3.149, 8.716, 10.885], [2.117, 8.838, 8.519], [7.311, 4.863, 5.43], [4.976, 3.59, 5.378], [1.847, 2.175, 7.722], [2.095, 8.552, 6.92], [9.096, 7.386, 9.468], [9.498, 7.832, 13.477], [7.707, 0.578, 10.041], [9.296, 1.217, 6.26], [7.108, 4.866, 11.826], [3.079, 3.875, 9.641], [4.357, 10.012, 9.019], [9.771, 6.56, 8.245], [7.699, 6.647, 9.935], [6.4, 3.652, 8.211], [5.002, 7.804, 6.168], [8.697, 2.614, 5.684], [9.989, 7.282, 10.836], [8.28, 0.032, 5.711], [10.319, 0.24, 10.083], [7.464, 8.941, 14.678], [3.748, 7.643, 13.219], [8.991, 0.03, 9.205], [6.45, 3.425, 11.362], [7.212, 7.238, 12.622], [6.719, 10.214, 6.115], [3.318, 1.574, 5.857], [5.481, 2.404, 7.64], [0.302, 1.726, 12.195], [8.013, 8.482, 13.248], [8.514, 4.124, 6.242], [1.295, 7.976, 12.554], [6.064, 8.851, 5.49], [3.288, 3.964, 11.268], [5.248, 6.505, 11.238], [1.253, 4.799, 7.952], [2.723, 8.654, 12.419], [6.378, 2.415, 21.798], [8.888, 9.358, 19.444], [7.842, 2.412, 23.191], [10.255, 9.469, 17.952], [2.14, 2.432, 17.982], [1.125, 5.915, 21.801], [1.125, 9.42, 21.798], [1.128, 2.418, 21.808], [9.1, 9.428, 21.6], [3.889, 7.669, 23.557], [7.788, 4.237, 19.756], [10.172, 2.368, 17.937], [2.425, 4.177, 19.688], [6.695, 4.16, 23.62], [3.852, 9.429, 21.602], [0.984, 0.727, 18.328], [7.736, 7.682, 19.756], [3.887, 4.167, 23.568], [5.265, 7.663, 22.091], [7.847, 5.912, 23.19], [1.213, 7.677, 15.984], [1.45, 7.668, 23.61], [9.103, 2.416, 21.609], [5.259, 0.665, 22.09], [6.313, 4.227, 18.247], [10.186, 5.971, 17.74], [2.242, 9.518, 17.758], [0.009, 0.668, 22.093], [4.992, 0.713, 19.975], [6.212, 7.618, 18.362], [3.585, 9.437, 19.471], [6.7, 7.663, 23.616], [3.471, 5.897, 19.525], [6.313, 0.666, 18.369], [7.847, 9.417, 23.187], [3.567, 2.416, 19.479], [7.428, 5.954, 17.955], [10.298, 0.679, 19.955], [2.597, 5.915, 23.187], [6.374, 9.414, 21.801], [2.596, 2.416, 23.195], [9.135, 4.167, 23.564], [4.996, 4.038, 19.861], [1.443, 0.665, 23.619], [4.828, 2.349, 14.504], [6.323, 0.694, 16.314], [4.959, 7.702, 19.975], [10.297, 4.224, 19.802], [9.134, 0.664, 23.565], [10.269, 7.638, 19.85], [5.531, 7.619, 16.288], [8.91, 5.937, 19.438], [6.692, 0.665, 23.616], [2.701, 1.016, 15.81], [3.885, 0.668, 23.564], [1.446, 4.169, 23.622], [0.012, 7.668, 22.088], [8.861, 2.469, 19.476], [1.02, 7.723, 18.024], [0.011, 4.165, 22.096], [1.007, 4.275, 15.671], [9.102, 5.918, 21.604], [9.139, 7.669, 23.557], [3.854, 5.913, 21.604], [2.596, 9.42, 23.185], [3.852, 2.42, 21.609], [5.259, 4.162, 22.095], [7.827, 0.597, 19.702], [6.376, 5.911, 21.805], [1.034, 4.126, 18.033], [4.956, 9.489, 18.021], [7.384, 9.294, 17.778], [2.453, 0.649, 19.743], [6.181, 9.348, 15.891], [10.165, 5.919, 15.405], [4.481, 1.376, 15.946], [2.541, 9.425, 15.451], [0.208, 5.603, 12.95], [2.325, 5.816, 17.738], [4.003, 1.326, 12.736], [4.895, 5.917, 18.13], [7.322, 2.466, 18.096], [0.463, 3.474, 13.497], [7.006, 2.512, 12.521], [6.762, 3.928, 14.258], [2.449, 7.687, 19.535], [8.82, 4.387, 14.624], [4.643, 9.973, 15.103], [4.732, 2.111, 17.785], [2.686, 10.039, 13.223], [5.782, 4.335, 16.256], [4.268, 5.798, 16.011], [4.98, 5.48, 13.836]]}, "structure_after_r2SCAN": {"cell_angstrom": [10.5, 10.5, 29.0], "elements": "O O O O Si O Si O O O O O Si O O Si Si Si O Si Si O O O Si O Si O O Si O O O Si O O O O O Si Si O O Si O O O O O Si Si O O O O O O Si Si O Si O O O Si Si O O Si O O Si O Hf Hf O O O O O O O O O O O O Hf O O Hf Hf O O O Hf Hf O O Hf O Hf Hf O Hf Hf Hf Hf O O Hf O Hf O O O O O O O O O O Hf O O O O Hf Hf Hf Hf O O O O Hf O Hf O O Hf O O O Ti Dy Ti Dy O O Dy O O Dy O Dy O O O O O O Dy O", "tags": "010011110010000101000110111100010010000011101100100010111111000110101101212112222211122112221222111211121121112222121111211121222112122222212111111111111111111111111", "positions_angstrom": [[7.958, 3.794, 7.739], [6.369, 8.795, 10.098], [5.118, 6.359, 5.438], [9.864, 5.05, 6.188], [2.896, 9.727, 9.634], [0.803, 2.831, 9.865], [4.449, 6.243, 12.476], [8.11, 9.447, 11.934], [9.252, 0.925, 7.89], [0.346, 1.408, 5.757], [3.18, 5.508, 11.764], [6.62, 9.999, 7.752], [1.799, 3.466, 8.701], [5.679, 4.941, 7.527], [5.818, 0.955, 5.58], [10.73, 7.151, 12.344], [1.825, 1.175, 6.434], [6.894, 10.057, 11.03], [1.164, 7.209, 6.645], [4.845, 2.131, 6.13], [5.746, 4.946, 5.895], [6.63, 3.382, 9.755], [2.568, 3.012, 12.24], [1.703, 10.051, 6.44], [0.801, 1.396, 10.709], [5.616, 0.099, 11.774], [7.018, 6.327, 11.368], [4.831, 3.44, 11.464], [5.318, 7.782, 7.768], [0.31, 5.913, 7.219], [3.46, 8.271, 6.094], [2.269, 0.585, 10.309], [8.858, 8.914, 8.919], [5.643, 9.071, 8.702], [3.187, 8.618, 10.771], [2.117, 8.838, 8.519], [7.311, 4.863, 5.43], [4.976, 3.59, 5.378], [1.847, 2.175, 7.722], [2.095, 8.552, 6.92], [9.229, 7.424, 9.506], [9.642, 7.774, 13.441], [7.693, 0.558, 10.023], [9.296, 1.217, 6.26], [7.253, 4.761, 11.834], [3.093, 3.892, 9.595], [4.357, 10.012, 9.019], [9.771, 6.56, 8.245], [7.908, 6.636, 10.072], [6.4, 3.652, 8.211], [5.002, 7.804, 6.168], [8.697, 2.614, 5.684], [10.252, 7.357, 10.798], [8.28, 0.032, 5.711], [10.313, 0.262, 10.097], [7.645, 9.162, 14.476], [3.936, 7.674, 13.108], [9.002, 0.034, 9.207], [6.461, 3.401, 11.325], [7.325, 7.125, 12.736], [6.719, 10.214, 6.115], [3.318, 1.574, 5.857], [5.481, 2.404, 7.64], [0.372, 1.714, 12.213], [8.171, 8.437, 13.178], [8.514, 4.124, 6.242], [1.446, 8.153, 12.663], [6.064, 8.851, 5.49], [3.309, 3.989, 11.214], [5.425, 6.44, 11.177], [1.253, 4.799, 7.952], [2.914, 8.705, 12.324], [7.044, 2.494, 21.473], [9.544, 9.503, 19.112], [8.509, 2.492, 22.865], [10.921, 9.574, 17.608], [2.83, 2.61, 17.648], [1.791, 5.994, 21.476], [1.791, 9.499, 21.472], [1.794, 2.498, 21.482], [9.767, 9.508, 21.275], [4.555, 7.748, 23.232], [8.402, 4.311, 19.443], [10.825, 2.437, 17.6], [3.044, 4.29, 19.41], [7.361, 4.24, 23.295], [4.518, 9.509, 21.276], [1.669, 0.818, 17.861], [8.408, 7.754, 19.428], [4.553, 4.246, 23.242], [5.931, 7.743, 21.766], [8.514, 5.991, 22.864], [1.465, 7.636, 15.749], [2.116, 7.747, 23.284], [9.769, 2.495, 21.283], [5.925, 0.745, 21.765], [6.939, 4.305, 17.965], [10.795, 6.008, 17.548], [2.924, 9.35, 17.437], [0.675, 0.747, 21.767], [5.652, 0.753, 19.654], [6.907, 7.716, 18.029], [4.235, 9.467, 19.145], [7.366, 7.742, 23.291], [4.105, 5.962, 19.252], [6.939, 0.778, 18.044], [8.514, 9.496, 22.861], [4.163, 2.532, 19.219], [8.101, 6.031, 17.57], [10.944, 0.772, 19.602], [3.263, 5.994, 22.861], [7.041, 9.494, 21.476], [3.262, 2.496, 22.87], [9.801, 4.246, 23.239], [5.635, 4.093, 19.575], [2.109, 0.744, 23.294], [4.752, 2.448, 14.608], [6.561, 0.823, 15.976], [5.651, 7.856, 19.634], [10.913, 4.26, 19.507], [9.8, 0.744, 23.24], [10.918, 7.739, 19.543], [6.036, 7.674, 16.031], [9.515, 6.005, 19.166], [7.358, 0.745, 23.29], [2.624, 0.942, 15.869], [4.551, 0.747, 23.238], [2.113, 4.248, 23.296], [0.678, 7.747, 21.763], [9.52, 2.522, 19.153], [1.64, 7.743, 17.82], [0.677, 4.244, 21.77], [1.274, 4.349, 15.566], [9.768, 5.997, 21.279], [9.805, 7.748, 23.232], [4.521, 5.992, 21.279], [3.262, 9.499, 22.86], [4.518, 2.499, 21.284], [5.926, 4.241, 21.77], [8.453, 0.724, 19.406], [7.042, 5.99, 21.48], [1.59, 4.199, 17.709], [5.568, 9.608, 17.628], [8.013, 9.458, 17.567], [3.113, 0.7, 19.285], [6.264, 9.521, 15.638], [10.43, 6.006, 15.318], [4.545, 1.406, 15.966], [2.526, 9.447, 15.145], [0.518, 5.679, 12.91], [2.972, 5.937, 17.407], [4.292, 1.429, 12.713], [5.576, 5.999, 17.919], [7.972, 2.549, 17.725], [0.599, 3.501, 13.479], [6.825, 2.39, 12.492], [7.11, 3.903, 14.127], [3.09, 7.719, 19.349], [9.177, 4.288, 14.387], [4.657, 10.094, 15.0], [5.321, 2.231, 17.561], [2.949, 10.147, 13.015], [6.301, 4.444, 16.023], [4.758, 5.936, 15.854], [5.126, 5.43, 13.688]]}, "notes_on_the_results": {"known_limit": "Where our DFT code holds a lanthanide's 4f shell in the core, it uses pslibrary's PAW files with an added f projector. That projector was set by agreement with VASP, so a repeat in VASP isn't wholly independent. "}, "run_times": ["melt and quench of 2 cells with the learned potential PET-MAD, 64 runs (165 atoms): 1,990 to 5,839 s each on 4 vCPUs (AMD EPYC, Intel Xeon).", "r²SCAN relaxation in our DFT code, 128 runs (165 atoms): 114 to 1,464 s each on 16 vCPUs (AMD EPYC, Intel Xeon).", "HSE06 single point in our DFT code, 4 runs (165 atoms): 517 to 882 s each on 16 vCPUs (AMD EPYC)."]}